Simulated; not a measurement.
{"formula": "Sr2CuAl7", "space_group": "P-4m2", "property": "orbital make-up of the electronic states", "method": {"name": "r²SCAN, with Löwdin's projections of the states", "program": "our DFT code", "known_error": "In our tests on 61 crystals, our DFT code and VASP agreed within 0.05 eV on a centre and 1 point on a share nine times in ten, but another choice of orbitals often changes a share by 10 to 60% of itself, and typically moves a centre by 0.1 eV, or by 0.3 for an early metal's d and 0.7 for a metal's p."}, "notes": ["Our DFT code projects the states on free atoms' orbitals, made orthogonal by Löwdin's method, and our own script averages over energy, so counts and shares are approximate.", "A shell's centre is the mean energy of the middle 80% of its filled states, over all its element's atoms, and its marks are the means around their 10% and 90% points. Its count includes its share of the bonds, so a formally empty shell has one too.", "Energies are from the Fermi level, and states are counted down to −12 eV, or −17 for Al 3p. A shell may have gaps between its marks, so its centre is a mean and needn't be a level. Weight in a distant band can pull a mark far out, and the centre too.", "Densities of states are of both spins, and are converged to about 5%, except beside narrow peaks and in dips. Those at the Fermi level are averaged over about 0.1 eV, so beside a steep edge they take in its tail.", "The rest of the states lies in shells that aren't named, such as most elements' outer s, or in no orbital, as between the atoms. Most metals' empty p shells aren't projected on, so their neighbours' counts and shares take in part of that weight.", "The empty d shell of Sr is projected on for the shares, and not for the counts.", "The d shell of Sr is wide enough to take in part of the neighbours' states, so its weight at the Fermi level can be too high."], "structure": {"cell": {"a": 4.338, "c": 11.341}, "sites": [["Sr", "2g", 0, 0.5, 0.2431], ["Cu", "1a", 0, 0, 0], ["Al", "1b", 0.5, 0.5, 0], ["Al", "1c", 0.5, 0.5, 0.5], ["Al", "1d", 0, 0, 0.5], ["Al", "2g", 0, 0.5, 0.6404], ["Al", "2g", 0, 0.5, 0.8747]], "relaxed_in": "r²SCAN", "starting_structure": "a calculated one from the Alexandria database"}, "values": {"filled_shells": {"Cu 3d": {"electrons_per_atom": 9.7, "centre_eV": -3.04, "lower_mark_eV": -3.6, "upper_mark_eV": -2.3}, "Al 3p": {"electrons_per_atom": 2.5, "centre_eV": -2.81, "lower_mark_eV": -6.6, "upper_mark_eV": -0.6}}, "states_at_the_fermi_level_per_eV_per_atom": 0.26, "mean_states_per_eV_per_atom_in_ranges_from_the_fermi_level": {"−1.5 to 0 eV": 0.43, "−0.3 to 0 eV": 0.35, "0 to 0.3 eV": 0.21, "0 to 1.5 eV": 0.32}, "shares_at_the_fermi_level_percent": {"Al 3p": 60, "Sr 4d": 23, "Cu 3d": 3, "the rest": 14}, "states_at_the_fermi_level_per_eV_per_atom_of_its_element": {"Sr 4d": 0.3, "Cu 3d": 0.091, "Al 3p": 0.22}}, "ground_state": {"method": "r²SCAN", "program": "our DFT code", "energy_above_hull_meV_per_atom": 43, "magnetic_order": "none"}, "notes_on_the_results": {"notes": ["Within 1.5 eV of the Fermi level the density of states, per eV and atom and averaged over about 0.1 eV, is highest (0.59) at +1.25 eV. Within 1.5 eV of the Fermi level it is lowest (0.19) at +0.30 eV."]}, "run_times": {"this_property": ["Our DFT code, r²SCAN single point with density of states, 2 runs (10 atoms, 192 k-points, 1,350-point k-mesh for the density of states): 15 to 17 s each on 16 vCPUs (AMD EPYC).", "Of these, the runs added for the analysis of the shells (methods run: r²SCAN) used 4.5 vCPU-minutes.", "Of these, the runs added for the analysis of the Fermi level (methods run: r²SCAN) used 4.0 vCPU-minutes.", "A calculation may also rest on runs that weren't added for it."]}}